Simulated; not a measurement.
{"formula": "Fr2NaPuI6", "space_group": "Fm-3m", "property": "magnetic ground state among collinear orders", "method": {"name": "r²SCAN+rVV10", "program": "dft", "known_error": "On compounds of Ce, Yb and the actinides in our tests, it told rightly whether a magnet has a net moment or is an antiferromagnet in 29 of 41, and gave moments to 30 of 43 that have no magnetic order."}, "notes": ["The moments are spins alone, and a site's is that within a sphere whose radius is about 0.4 of its atom's shortest bond.", "Nearly all the compounds of Fr from which the hull is built are copies of like elements' compounds, so a missing competing phase is likelier than usual.", "A partly filled 5f shell has several states in r²SCAN, and a calculation can end in one that is up to 0.1 eV per atom above the lowest, with another gap and another ranking of the magnetic orders.", "The moments on plutonium are the spins alone, without the orbital moment, which opposes the spin and is usually as large or larger. The real moments on plutonium, and their order, may be quite different, or they may vanish. With five 5f electrons plutonium's real moment is about 1 μB at most, and with six it is zero, so a larger spin here doesn't mean a larger real moment.", "r²SCAN puts the filled 5f levels of plutonium too high and the empty ones too low, so the real gap may be much wider than r²SCAN's, as it was by 1.5 to 2 eV in our tests of three dioxides.", "With spin–orbit coupling a gap in r²SCAN+rVV10 is usually too narrow, so it needn't be nearer the real one than the gap without."], "caution": "Some of these results are doubtful; see the notes after them.", "structure": {"cell": {"a": 12.252}, "sites": [["Fr", "8c", 0.25, 0.25, 0.25], ["Na", "4a", 0, 0, 0], ["Pu", "4b", 0.5, 0.5, 0.5], ["I", "24e", 0.2502, 0, 0]], "relaxed_in": "r²SCAN+rVV10", "starting_structure": "a guess, made by putting other elements into another crystal's structure, with its cell estimated from like compounds, by learned potentials and a fit to DFT's volumes"}, "values": {"magnetic_order": "antiferromagnetic", "kind_of_order_is_decided_in_this_method": false, "net_moment_μB_per_formula_unit": 0.0, "site_moments_μB": {"Pu": [4.9, -4.9]}, "with_spin_orbit": {"sizes_of_spin_moments_μB": {"Pu": 4.73}}, "without_it_on_the_same_k_points": {"sizes_of_spin_moments_μB": {"Pu": 4.9}}, "list_of_orders": [{"order": "the ground state's order (spins opposed in 2/3 of the Pu–Pu pairs at 8.60 Å and 1/3 at 8.73 Å)", "energy_meV_per_magnetic_atom": -34}, {"order": "spins opposed in 2/3 of the Pu–Pu pairs at 8.60 Å and 2/3 at 8.73 Å", "energy_meV_per_magnetic_atom": -28}, {"order": "parallel spins", "energy_meV_per_magnetic_atom": 0}, {"order": "spins opposed in none of the Pu–Pu pairs at 8.60 Å and all at 8.73 Å", "energy_meV_per_magnetic_atom": 136}]}, "ground_state": {"method": "r²SCAN+rVV10", "program": "dft", "energy_above_hull_meV_per_atom": 0}, "notes_on_the_results": {"notes": ["The values with spin–orbit coupling rest on a further run, with no atom moved and the spins started along c. All the others leave it out. A first run with the coupling lost most or all of the spin moments, or their order, so the values with it are from a repeat, which started from larger moments and ended lower in energy. A small change in an actinide's spin doesn't show that the coupling matters little.", "By their coarse meshes of k-points, the list's energies can be several meV off.", "The magnetic order is undecided, since the states that were compared may fill their orbitals differently. The values are for the one that ends lowest. Spins are opposed in half of the Pu–Pu pairs at 8.66 Å and in all at 12.25 Å. The spins form alternating (111) layers, 7.1 Å apart. With its spins parallel, the net moment is 5.00 μB per formula unit, which counts the spin outside the spheres too.", "This is the lowest state found from 11 collinear starts. The list's distances and energies, per Pu, are from rougher runs with fewer k-points, on one structure close to the final one. With the two compared states relaxed and with the full k-points, this state lies 29 meV per Pu below parallel spins. In the list, the state at +136 is a metal.", "Parallel spins weren't found with it split alike, so the difference between the two isn't a coupling of spins alone.", "The ground state's band edges weren't searched for again with spin–orbit coupling, so its gap with that may be too wide."]}}